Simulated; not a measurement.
{"formula": "FePd2", "space_group": "I4/mmm", "property": "Bader charges", "method": {"name": "r²SCAN, with Bader's analysis of the density", "program": "our DFT code", "known_error": "In our tests on over 100 crystals, our DFT code's and VASP's mean charges of an element differed by 0.01 e in the median, and by about 0.3 e at most, in perchlorates, where our DFT code's match a calculation with all the electrons."}, "notes": ["A Bader charge is not an oxidation state: in a salt it's usually smaller, and in an alloy it also counts how the atoms share the space.", "Our own script averages the atoms' charges, and gives any maximum of the density on a bond between two like atoms of a non-metal or metalloid to those atoms.", "Electrons between the atoms, as in an electride, count as an atom's unless the density has a maximum there.", "The remaining notes are on the crystal's structure and ground state.", "r²SCAN puts the magnetic metals Cr, Fe and Co too low in energy beside many of their compounds, so one that has been made can seem unstable, most of all where that element is among its competing phases.", "r²SCAN can give a metal moments that are too large, or that the real one lacks, and can choose the wrong order."], "caution": "The crystal's structure or ground state is in some doubt; see the notes after the results.", "structure": {"cell": {"a": 2.901, "c": 10.236}, "sites": [["Fe", "2a", 0, 0, 0], ["Pd", "4e", 0, 0, 0.3462]], "relaxed_in": "r²SCAN", "starting_structure": "a calculated one from the Alexandria database"}, "values": {"mean_charges_e": {"Fe": 0.78, "Pd": -0.39}, "mean_basin_volumes_Å3": {"Fe": 10.3, "Pd": 16.4}}, "ground_state": {"method": "r²SCAN", "program": "our DFT code", "energy_above_hull_meV_per_atom": 5, "magnetic_order": "ferromagnetic"}, "notes_on_the_results": {"notes": ["The remaining notes are on the crystal's structure and ground state.", "The crystal's relaxation moved far from the starting structure.", "Started from a learned potential's guess instead, DFT relaxes the crystal into another form, with space group I4/mmm and 14.15 Å³ per atom, which is 7 meV per atom lower.", "The crystal lies 5 meV per atom above another structure of this formula, one from Alexandria in space group I4/mmm too, with much the same sites."]}, "run_times": {"this_property": ["Our DFT code, r²SCAN single point with Bader charges (3 atoms, 6,400 k-points, spin-polarised): 65 s on 4 vCPUs (AMD EPYC)."]}}